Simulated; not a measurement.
{"material": "amorphous SiO₂/largely crystalline HfO₂ with an oxide layer of Ce", "family": "dipole layers between amorphous silica and largely crystalline hafnia", "design": {"dopant": "Ce", "codopant": null, "share": 50}, "added_cations_1e14_per_cm2": {"Ce": 7.26}, "method": "Learned potentials made this structure. NEP89 quenched the two films, and PET-MAD relaxed them, and then, with every mass set to 25 u, melted the middle of the stack at 5000 K, held it at 3200 K for 4.5 ps, cooled it to 1400 K in 9 ps and then to 100 K, and relaxed it. r²SCAN at 500 eV (PAW, Γ point, dipole correction) then relaxed it for up to 12 steps, towards 0.12 eV/Å. Atoms tagged 0 stayed where the potentials put them, and those tagged 2 moved as one body. The undoped stacks' and crystalline oxides' values were calculated beforehand in the DFT code, with the same PAW files. A threshold shift is the vacuum step of a blank, which is the same stack with a layer of HfO₂, less this stack's.", "check_against_measurements": "This method missed its check: for six elements, differences between mean shifts were 0.32 V off, where 0.25 was allowed and predicting no change gives 0.44. That supports a large change's direction, and not its size. The other quantities are unchecked. No measured shift was compared for Ce.", "limits": "There is no silicon channel, gate metal or fixed charge, and the layer was put at the interface by hand. The potentials have no explicit long-range electrostatics. PET-MAD's energies favour large dipoles more than r²SCAN's do, so it probably exaggerates differences between layers. The slab's free faces can set its gap. The melt's height is fixed by an assumed volume for each oxide, which the added thickness mostly repeats.", "note": "This is one small glass. Its step scatters from glass to glass by 0.6 to 1.2 V, depending on the layer, so only the mean of many is a prediction. A state's shares are as the DFT code divides it among the atoms, and another division would give other shares.", "zero_of_the_shifts": "The blank only adds HfO₂ to HfO₂, which should shift nothing, yet its vacuum step lies 0.26 ± 0.05 V from that of the stack with no layer, for an unknown cause. So the zero of these shifts is unsure by about that much, and those from the blank were mostly more negative than the measured ones.", "threshold_shift_of_all_cells_V": {"mean": -0.481, "standard_error": 0.057, "cells": 124, "mean_from_the_stack_with_no_layer": -0.22}, "r2SCAN": {"vacuum_step_hafnia_less_silica_eV": -1.387, "slab_gap_eV": 1.591, "highest_filled_state_shares": {"Si": 0.0, "O": 0.95, "Hf": 0.04, "Ce": 0.0}, "lowest_empty_state_shares": {"Si": 0.0, "O": 0.03, "Hf": 0.0, "Ce": 0.97}, "threshold_shift_V": -0.408, "largest_force_left_eV_per_angstrom": 0.102, "dopants": {"Ce": {"effective_coordination_number": 5.44, "oxygen_bond_angstrom": 2.244, "share_of_its_oxygens_on_Si": 0.23, "share_of_its_oxygens_on_Hf": 0.71}}, "Si_O_Si_bridges": 43, "oxygens_on_one_Si": 10, "O_O_bonds": 0}, "structure_from_the_learned_potentials": {"cell_angstrom": [10.5, 10.5, 29.0], "elements": "Si O O Si O O Si O O O O O O O O O O O Si Si O Si O O O O Si Si O O Si O O Si Si O Si O Si Si O O O O Si Si O O O O O O O Si Si O O O Si Si Si O O Si O O O Si O O O Si O O O O Hf O O O O Hf O O O O Hf O O O O O O Hf O Hf O O Hf O O O O Hf Hf Hf Hf Hf O Hf Hf Hf Hf O Hf Hf Hf O Hf O O O O Hf O Hf O O O O O O O O O O Hf O O Hf O Hf O O O O O Ce O Ce O Ce Ce O O O O O O O Ce Ce O O O Ce O Ce", "tags": "001001101000110110010000100110111011001001111000011011011100100101110101111211211112112222121222212212221121211121221122111221112212122211222112111111111111111111111111", "positions_angstrom": [[9.808, 4.388, 5.827], [6.827, 3.411, 7.621], [3.658, 4.288, 13.543], [0.954, 9.727, 6.274], [6.502, 7.398, 5.278], [4.991, 6.627, 9.607], [3.008, 4.535, 9.055], [2.878, 5.903, 8.183], [8.435, 7.402, 9.644], [0.759, 0.532, 5.289], [5.803, 4.938, 5.83], [9.678, 7.114, 7.282], [2.311, 3.212, 16.562], [4.186, 1.679, 11.552], [9.866, 4.404, 7.442], [3.091, 8.363, 9.072], [5.987, 7.573, 14.638], [4.779, 7.23, 7.115], [6.358, 0.833, 6.262], [8.475, 0.687, 11.02], [8.28, 4.0, 5.433], [10.03, 7.358, 5.719], [0.396, 3.266, 5.334], [7.738, 0.859, 7.161], [6.658, 3.927, 10.113], [0.888, 8.255, 5.593], [6.811, 3.658, 6.024], [9.334, 6.534, 10.711], [2.223, 9.854, 11.308], [4.859, 0.7, 6.978], [0.016, 4.433, 8.919], [3.509, 7.527, 11.499], [5.731, 1.668, 9.408], [3.263, 0.778, 7.413], [5.824, 3.203, 8.876], [3.363, 4.92, 10.609], [3.914, 7.117, 8.458], [10.159, 9.804, 7.296], [4.474, 0.912, 10.139], [6.037, 6.415, 6.474], [4.265, 3.652, 8.44], [8.529, 5.223, 11.338], [4.688, 9.821, 10.452], [1.54, 3.852, 8.956], [4.329, 6.19, 11.039], [0.844, 1.93, 6.139], [7.196, 6.24, 7.632], [6.655, 10.052, 5.281], [10.175, 5.834, 5.152], [9.658, 10.401, 11.881], [0.0, 5.842, 9.776], [2.39, 1.992, 6.702], [9.774, 7.652, 11.803], [9.706, 9.006, 12.747], [7.415, 8.677, 5.676], [7.115, 10.48, 11.518], [7.605, 7.958, 17.601], [3.265, 0.973, 9.021], [9.21, 0.554, 7.808], [8.287, 7.394, 8.05], [0.49, 8.929, 15.405], [6.299, 2.237, 5.418], [8.869, 8.301, 5.031], [3.318, 8.906, 10.622], [10.222, 1.77, 7.339], [9.453, 3.47, 9.66], [8.219, 2.317, 11.459], [8.219, 3.752, 10.649], [7.6, 8.695, 7.318], [8.924, 0.548, 9.434], [2.43, 9.941, 6.942], [9.86, 6.1, 14.968], [6.174, 2.524, 20.014], [1.312, 2.296, 14.156], [6.178, 5.393, 20.236], [6.27, 8.971, 23.958], [4.965, 5.918, 14.231], [4.684, 7.972, 17.828], [2.771, 8.974, 23.96], [6.278, 2.444, 16.66], [6.31, 7.913, 19.888], [7.704, 7.934, 15.586], [0.363, 5.828, 13.744], [4.516, 6.568, 21.955], [1.784, 8.414, 16.212], [3.396, 6.09, 15.544], [4.514, 2.57, 23.531], [9.768, 6.532, 23.916], [1.018, 9.293, 22.146], [2.768, 3.719, 23.969], [4.19, 9.593, 13.323], [6.266, 1.278, 23.902], [4.738, 0.233, 18.109], [2.768, 10.408, 22.426], [1.01, 1.323, 21.946], [6.27, 10.409, 22.429], [4.514, 1.318, 21.946], [8.288, 2.856, 18.654], [9.769, 10.412, 22.432], [9.77, 8.976, 23.964], [9.778, 5.416, 20.216], [4.519, 9.291, 22.14], [8.018, 1.322, 21.95], [4.52, 7.824, 23.536], [1.214, 1.27, 19.803], [6.22, 9.285, 18.357], [1.016, 2.57, 23.536], [2.664, 4.036, 18.745], [6.263, 3.719, 23.959], [0.948, 6.813, 19.886], [8.117, 6.848, 19.66], [7.914, 1.269, 19.821], [8.021, 7.825, 23.537], [7.962, 5.468, 18.172], [6.266, 5.159, 22.435], [2.767, 5.16, 22.442], [4.535, 6.781, 19.799], [9.802, 0.558, 20.239], [1.019, 7.827, 23.541], [9.766, 1.28, 23.907], [4.208, 5.468, 18.259], [2.805, 0.084, 20.35], [0.562, 9.099, 13.736], [9.768, 5.162, 22.443], [8.021, 6.571, 21.954], [2.951, 7.165, 17.221], [9.76, 2.477, 16.42], [6.236, 0.01, 20.26], [8.019, 4.045, 22.149], [8.022, 9.293, 22.144], [2.755, 5.355, 20.372], [2.768, 6.532, 23.912], [0.006, 5.08, 16.047], [2.764, 1.277, 23.897], [1.017, 4.046, 22.154], [6.271, 6.529, 23.907], [1.008, 1.486, 16.161], [2.684, 7.725, 19.347], [4.514, 4.042, 22.144], [8.016, 2.573, 23.536], [9.766, 3.722, 23.968], [4.439, 1.35, 19.849], [4.289, 2.825, 18.281], [1.014, 6.573, 21.958], [9.92, 7.682, 15.616], [1.427, 5.792, 18.143], [5.324, 5.804, 12.226], [6.272, 3.987, 18.461], [9.809, 7.894, 19.591], [2.659, 0.506, 13.162], [7.209, 1.428, 14.035], [6.209, 9.999, 13.462], [9.821, 4.294, 17.99], [0.744, 3.181, 19.035], [7.735, 0.207, 18.133], [6.724, 9.865, 15.803], [1.685, 0.893, 17.921], [6.079, 4.347, 14.535], [8.397, 8.909, 13.738], [8.26, 6.073, 14.921], [1.853, 4.362, 14.587], [5.617, 3.0, 13.046], [2.601, 0.386, 15.384], [10.274, 10.304, 15.904], [2.819, 2.603, 20.188], [7.981, 1.233, 16.112], [4.578, 1.589, 14.204], [4.238, 1.497, 16.43]]}, "structure_after_r2SCAN": {"cell_angstrom": [10.5, 10.5, 29.0], "elements": "Si O O Si O O Si O O O O O O O O O O O Si Si O Si O O O O Si Si O O Si O O Si Si O Si O Si Si O O O O Si Si O O O O O O O Si Si O O O Si Si Si O O Si O O O Si O O O Si O O O O Hf O O O O Hf O O O O Hf O O O O O O Hf O Hf O O Hf O O O O Hf Hf Hf Hf Hf O Hf Hf Hf Hf O Hf Hf Hf O Hf O O O O Hf O Hf O O O O O O O O O O Hf O O Hf O Hf O O O O O Ce O Ce O Ce Ce O O O O O O O Ce Ce O O O Ce O Ce", "tags": "001001101000110110010000100110111011001001111000011011011100100101110101111211211112112222121222212212221121211121221122111221112212122211222112111111111111111111111111", "positions_angstrom": [[9.808, 4.388, 5.827], [6.827, 3.411, 7.621], [3.672, 4.074, 13.401], [0.954, 9.727, 6.274], [6.502, 7.398, 5.278], [4.982, 6.609, 9.602], [2.989, 4.517, 9.022], [2.878, 5.903, 8.183], [8.426, 7.367, 9.642], [0.759, 0.532, 5.289], [5.803, 4.938, 5.83], [9.678, 7.114, 7.282], [2.177, 2.977, 16.369], [4.154, 1.607, 11.51], [9.866, 4.404, 7.442], [3.078, 8.362, 9.027], [5.921, 7.391, 14.467], [4.779, 7.23, 7.115], [6.358, 0.833, 6.262], [8.456, 0.653, 10.987], [8.28, 4.0, 5.433], [10.03, 7.358, 5.719], [0.396, 3.266, 5.334], [7.738, 0.859, 7.161], [6.648, 3.883, 10.107], [0.888, 8.255, 5.593], [6.811, 3.658, 6.024], [9.329, 6.478, 10.682], [2.11, 9.758, 11.2], [4.859, 0.7, 6.978], [0.012, 4.39, 8.91], [3.44, 7.46, 11.451], [5.723, 1.637, 9.39], [3.263, 0.778, 7.413], [5.814, 3.181, 8.863], [3.324, 4.88, 10.582], [3.914, 7.117, 8.458], [10.159, 9.804, 7.296], [4.475, 0.858, 10.106], [6.037, 6.415, 6.474], [4.265, 3.652, 8.44], [8.517, 5.178, 11.313], [4.646, 9.767, 10.462], [1.534, 3.812, 8.924], [4.289, 6.14, 11.002], [0.844, 1.93, 6.139], [7.196, 6.24, 7.632], [6.655, 10.052, 5.281], [10.175, 5.834, 5.152], [9.634, 10.376, 11.864], [0.002, 5.796, 9.763], [2.39, 1.992, 6.702], [9.782, 7.602, 11.754], [9.679, 8.95, 12.669], [7.415, 8.677, 5.676], [7.089, 10.417, 11.396], [7.517, 7.654, 17.364], [3.253, 0.948, 9.018], [9.21, 0.554, 7.808], [8.287, 7.394, 8.05], [0.443, 8.745, 15.297], [6.299, 2.237, 5.418], [8.869, 8.301, 5.031], [3.266, 8.846, 10.585], [10.222, 1.77, 7.339], [9.449, 3.424, 9.65], [8.202, 2.273, 11.445], [8.21, 3.709, 10.629], [7.6, 8.695, 7.318], [8.94, 0.538, 9.424], [2.43, 9.941, 6.942], [9.828, 5.911, 14.702], [6.093, 2.18, 19.773], [1.205, 2.092, 13.969], [6.083, 5.032, 19.99], [6.186, 8.595, 23.718], [4.894, 5.724, 14.139], [4.602, 7.632, 17.645], [2.688, 8.598, 23.72], [6.139, 2.117, 16.463], [6.237, 7.553, 19.692], [7.66, 7.728, 15.37], [0.376, 5.658, 13.508], [4.433, 6.192, 21.716], [1.718, 8.192, 16.102], [3.254, 5.859, 15.349], [4.431, 2.195, 23.292], [9.684, 6.156, 23.677], [0.935, 8.917, 21.907], [2.684, 3.343, 23.729], [4.085, 9.458, 13.206], [6.182, 0.902, 23.663], [4.658, -0.123, 17.91], [2.685, 10.032, 22.186], [0.927, 0.947, 21.707], [6.187, 10.033, 22.19], [4.43, 0.942, 21.706], [8.188, 2.501, 18.347], [9.686, 10.036, 22.193], [9.686, 8.6, 23.724], [9.689, 5.057, 19.974], [4.436, 8.915, 21.901], [7.935, 0.946, 21.71], [4.436, 7.449, 23.296], [1.131, 0.936, 19.573], [6.138, 8.936, 18.182], [0.932, 2.194, 23.297], [2.555, 3.693, 18.531], [6.179, 3.343, 23.719], [0.848, 6.465, 19.674], [8.03, 6.48, 19.471], [7.832, 0.947, 19.582], [7.937, 7.449, 23.297], [7.873, 5.139, 17.946], [6.183, 4.783, 22.196], [2.683, 4.784, 22.202], [4.461, 6.417, 19.586], [9.719, 0.223, 19.981], [0.935, 7.451, 23.302], [9.683, 0.904, 23.667], [4.1, 5.129, 18.023], [2.716, -0.26, 20.104], [0.531, 9.012, 13.646], [9.685, 4.786, 22.203], [7.938, 6.195, 21.714], [2.841, 6.872, 17.068], [9.642, 2.255, 16.143], [6.165, -0.341, 20.031], [7.935, 3.669, 21.91], [7.939, 8.918, 21.904], [2.668, 5.008, 20.137], [2.685, 6.156, 23.673], [-0.086, 4.848, 15.77], [2.681, 0.901, 23.658], [0.934, 3.67, 21.915], [6.188, 6.153, 23.667], [0.905, 1.294, 15.973], [2.588, 7.376, 19.157], [4.43, 3.666, 21.904], [7.933, 2.197, 23.296], [9.682, 3.346, 23.729], [4.346, 1.015, 19.633], [4.174, 2.48, 18.069], [0.931, 6.197, 21.719], [9.891, 7.468, 15.405], [1.315, 5.461, 17.917], [5.296, 5.742, 12.168], [6.156, 3.641, 18.201], [9.71, 7.534, 19.362], [2.523, 0.428, 13.004], [7.015, 1.264, 13.871], [6.089, 9.741, 13.249], [9.729, 4.001, 17.734], [0.629, 2.834, 18.792], [7.643, -0.134, 17.914], [6.629, 9.638, 15.57], [1.706, 0.657, 17.681], [6.037, 4.209, 14.513], [8.348, 8.832, 13.62], [8.234, 5.921, 14.582], [1.802, 4.179, 14.399], [5.613, 2.788, 13.03], [2.401, 0.124, 15.172], [10.174, 10.074, 15.838], [2.718, 2.271, 19.985], [7.89, 0.958, 15.952], [4.409, 1.411, 14.127], [4.098, 1.132, 16.266]]}, "run_times": ["melt and quench of 2 cells with the learned potential PET-MAD, 64 runs (168 atoms): 2,114 to 5,692 s each on 4 vCPUs (AMD EPYC, Intel Xeon).", "r²SCAN relaxation, 128 runs (168 atoms): 595 to 18,327 s each on 16 vCPUs (AMD EPYC, Intel Xeon).", "HSE06 single point, 4 runs (168 atoms): 548 to 1,435 s each on 16 vCPUs (AMD EPYC, Intel Xeon)."]}